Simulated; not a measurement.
{"formula": "La3Cu2Si3", "space_group": "Cmcm", "property": "orbital make-up of the electronic states", "method": {"name": "r²SCAN, with Löwdin's projections of the states", "program": "our DFT code", "known_error": "In our tests on 61 crystals, our DFT code and VASP agreed within 0.05 eV on a centre and 1 point on a share nine times in ten, but another choice of orbitals often changes a share by 10 to 60% of itself, and typically moves a centre by 0.1 eV, or by 0.3 for an early metal's d and 0.7 for a metal's p."}, "notes": ["Our DFT code projects the states on free atoms' orbitals, made orthogonal by Löwdin's method, and our own script averages over energy, so counts and shares are approximate.", "A shell's centre is the mean energy of the middle 80% of its filled states, over all its element's atoms, and its marks are the means around their 10% and 90% points. Its count includes its share of the bonds, so a formally empty shell has one too.", "Energies are from the Fermi level, and states are counted down to −12 eV, or −17 for La 5d and Si 3p. A shell may have gaps between its marks, so its centre is a mean and needn't be a level. Weight in a distant band can pull a mark far out, and the centre too.", "Densities of states are of both spins, and are converged to about 5%, except beside narrow peaks and in dips. Those at the Fermi level are averaged over about 0.1 eV, so beside a steep edge they take in its tail.", "The rest of the states lies in shells that aren't named, such as most elements' outer s, or in no orbital, as between the atoms. Most metals' empty p shells aren't projected on, so their neighbours' counts and shares take in part of that weight.", "The d shell of La is wide enough to take in part of the neighbours' states, so its weight in the filled states and at the Fermi level can be too high.", "The f shell of La is empty in the free atom, so its count is mixed in from other states, and its weight in the filled states and at the Fermi level depends much on the projection."], "values": {"filled_shells": {"La 5d": {"electrons_per_atom": 2.2, "centre_eV": -2.25, "lower_mark_eV": -6.7, "upper_mark_eV": -0.3}, "La 4f": {"electrons_per_atom": 0.2, "centre_eV": -1.78, "lower_mark_eV": -4.8, "upper_mark_eV": -0.3}, "Cu 3d": {"electrons_per_atom": 9.7, "centre_eV": -3.51, "lower_mark_eV": -4.0, "upper_mark_eV": -2.7}, "Si 3p": {"electrons_per_atom": 3.1, "centre_eV": -2.38, "lower_mark_eV": -5.0, "upper_mark_eV": -0.8}}, "states_at_the_fermi_level_per_eV_per_atom": 0.78, "mean_states_per_eV_per_atom_in_ranges_from_the_fermi_level": {"−1.5 to 0 eV": 0.6, "−0.3 to 0 eV": 0.51, "0 to 0.3 eV": 0.76, "0 to 1.5 eV": 0.57}, "shares_at_the_fermi_level_percent": {"La 5d": 66, "Si 3p": 14, "La 4f": 4, "Cu 3d": 4, "the rest": 12}, "states_at_the_fermi_level_per_eV_per_atom_of_its_element": {"La 5d": 1.38, "La 4f": 0.084, "Cu 3d": 0.12, "Si 3p": 0.28}}, "structure": {"cell": {"a": 4.22, "b": 11.069, "c": 15.458}, "sites": [["La", "4c", 0, 0.0613, 0.25], ["La", "8f", 0, 0.3534, 0.0952], ["Cu", "8f", 0, 0.3581, 0.6156], ["Si", "4c", 0, 0.7719, 0.25], ["Si", "8f", 0, 0.0766, 0.0539]], "relaxed_in": "r²SCAN", "starting_structure": "a calculated one from the Alexandria database"}, "ground_state": {"method": "r²SCAN", "program": "our DFT code", "energy_above_hull_meV_per_atom": 47, "magnetic_order": "none"}, "notes_on_the_results": {"notes": ["Within 1.5 eV of the Fermi level the density of states, per eV and atom and averaged over about 0.1 eV, is highest (0.85) at +0.30 eV. It stays above half of that from −0.18 to +0.83 eV. Within 1.5 eV of the Fermi level it is lowest (0.28) at −0.40 eV."]}, "run_times": {"this_property": ["Our DFT code, r²SCAN single point with density of states (16 atoms, 243 k-points, 1,445-point k-mesh for the density of states): 70 s on 16 vCPUs (AMD EPYC)."]}}